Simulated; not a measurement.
{"formula": "CoO", "space_group": "I4/mmm", "property": "the optical frequencies, with the atoms that move in each", "method": {"name": "lattice dynamics at Γ, starting from the crystal as relaxed in MS2", "program": "VASP 6.6.1", "run_in": "MS2", "as_run": ["VASP calculated the vibrations at Γ from displacements in MS2, for the relaxed crystal, in its magnetic order."], "in_general": "The harmonic frequencies at the zone centre of the primitive cell are calculated in the ground state's own method and magnetic order, for a metal or an insulator. They leave out the longitudinal shift, anharmonicity and the rest of the zone, so they can't show that a crystal is stable. Against 15 or more crystals' measurements, r²SCAN's and HSE06's highest frequency was typically 2 or 3% off, more if soft. Our DFT code gives the force constants, or VASP the forces on displaced atoms, from which our own scripts take them. The scripts impose the crystal's symmetry and the acoustic sum rule, and find the modes.", "caveats": ["The ground state's runs didn't search the filling of the open d or f shell, so a state of lower energy, perhaps with a gap, may have been missed."]}, "notes": ["VASP calculated the vibrations at Γ from displacements in MS2, for the relaxed crystal, in its magnetic order."], "structure": {"cell": {"a": 2.909, "c": 4.481}, "sites": [["Co", "2a", 0, 0, 0], ["O", "2b", 0, 0, 0.5]], "relaxed_in": "MS2", "starting_structure": "a measured one from the Crystallography Open Database"}, "values": {"lowest_optical_vibration_at_Γ_in_cm⁻¹": 167, "highest_vibration_at_Γ_without_the_longitudinal_shift_in_cm⁻¹": 425}, "notes_on_the_results": {"notes": ["Optical vibrations at Γ in cm⁻¹, each with the element that has the largest share of its kinetic energy: 167 (79% O), 425 (×2, 79% O).", "Each element's frequency in cm⁻¹, if one of its atoms moved in every primitive cell, all in step, with the other atoms held, as a root mean square over sites and directions: Co 166 and O 319. That leaves out the forces between an atom and its own copies, the nearest 2.9 Å away, so an atom that moved alone could be far faster. The root mean square of all the frequencies at Γ, with the three acoustic ones as zero, is 254 cm⁻¹."]}, "run_times": {"this_calculation": ["VASP, MS2 forces in one displaced cell for Γ phonons, 8 runs (4 atoms, 5,120 k-points, spin-polarised): 4.7 to 10 min each on 16 vCPUs, summing to 57 min."]}}